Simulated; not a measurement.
{"formula": "Sb2TeS5", "space_group": "Cmcm", "property": "electronic permittivity and Born charges", "method": {"name": "HSE06 perturbation theory, with the ions held, on the structure from r²SCAN+rVV10", "program": "dft", "known_error": "In our tests of HSE06 on 19 crystals without moments, the electronic permittivity was typically 2% from the measured one, and at worst 35% too low."}, "notes": ["The values leave out spin–orbit coupling.", "The remaining notes are on the crystal's structure and ground state.", "Without spin–orbit coupling, a narrow gap in r²SCAN+rVV10 of a compound of Sb, Te, Hg or Tl can be too wide as well as too narrow."], "caution": "Some of these results are doubtful; see the notes after them.", "values": {"electronic_permittivity": null, "refractive_index": null, "principal_refractive_indices": null, "birefringence": null, "reflectance_below_the_gap": null, "electronic_polarisability_Å3_per_formula_unit": null, "electronic_permittivity_tensor": null, "born_charges_e": null}, "structure": {"cell": {"a": 5.376, "b": 14.383, "c": 12.362}, "sites": [["Sb", "8f", 0, 0.1677, 0.0648], ["Te", "4c", 0, 0.8305, 0.25], ["S", "4c", 0, 0.289, 0.25], ["S", "8f", 0, 0.0589, 0.609], ["S", "8f", 0, 0.3082, 0.5488]], "relaxed_in": "r²SCAN+rVV10", "starting_structure": "a calculated one from the Alexandria database"}, "ground_state": {"method": "r²SCAN+rVV10", "program": "dft", "energy_above_hull_meV_per_atom": 120, "magnetic_order": "none"}, "notes_on_the_results": {"notes": ["The numbers that follow are only as calculated, and are too unsure to count as results. The response to a field didn't converge with the k-points of our usual mesh, and no finer one was run.", "Electronic permittivity ε∞, with the ions held: 19.35 along a, 5.75 along b and 9.06 along c, with a mean of 11.38. Well below the gap and above the vibrations, the mean gives a refractive index of 3.374, and the birefringence is 2.001. Light that passes straight through the layers has indices of 3.010 and 4.399, which differ by 1.389.", "Born charges in e, as means over directions: Sb +5.46 (principal values +2.29, +6.22 and +7.87), Te +7.09 (principal values +1.14, +5.65 and +14.47), S1 −6.40 (principal values −14.22, −3.79 and −1.20), S2 −2.06 (principal values −4.53, −1.62 and −0.04), S3 −3.73 (principal values −7.95, −1.90 and −1.35).", "Where the gap without exact exchange is narrow or closed, as it is here, HSE06's electronic permittivity can be far off.", "The structure's stability wasn't tested in HSE06. In r²SCAN+rVV10 a vibration at Γ is imaginary, at 195i cm⁻¹."]}, "run_times": {"this_property": ["HSE06 single point (16 atoms, 16 k-points): 22 s on 16 vCPUs (AMD EPYC).", "HSE06 DFPT permittivity and Born charges with their ground state (16 atoms, 16 k-points): 25 min on 32 vCPUs (AMD EPYC).", "Together these used 14 vCPU-hours."]}}